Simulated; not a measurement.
{"formula": "Ca2Pt3AuSn4", "space_group": "P-4m2", "property": "Mössbauer parameters", "of": {"nucleus": "197Au"}, "method": {"name": "r²SCAN", "program": "dft", "known_error": "Those of linear gold(I) were 11 to 38% too small, and those of square-planar gold(III) up to 1.9 mm/s off, most of all where the measured one is near zero."}, "notes": ["Spin–orbit coupling is left out, which can move the gradients at and beside Pt, Au and Sn. In our tests it moved some heavy elements' by next to nothing, and Bi's in Bi₂Se₃ by over half.", "The line was fitted to shifts from −1.47 to +2.45 mm/s, so one outside that range may be further off."], "values": {"sites": {"Au": {"isomer_shift_mm_per_s": null, "quadrupole_splitting_mm_per_s": 0.27, "Vzz_1e21_V_per_m2": 2.59, "asymmetry": 0, "Vzz_axis": "along c"}}}, "structure": {"cell": {"a": 4.603, "c": 10.74}, "sites": [["Ca", "2g", 0, 0.5, 0.243], ["Pt", "1a", 0, 0, 0], ["Pt", "2g", 0, 0.5, 0.6267], ["Au", "1b", 0.5, 0.5, 0], ["Sn", "1c", 0.5, 0.5, 0.5], ["Sn", "1d", 0, 0, 0.5], ["Sn", "2g", 0, 0.5, 0.8686]], "relaxed_in": "r²SCAN", "starting_structure": "a calculated one from the Alexandria database"}, "ground_state": {"method": "r²SCAN", "program": "dft", "energy_above_hull_meV_per_atom": 60, "magnetic_order": "none"}, "notes_on_the_results": {"notes": ["The parameters are for atoms at rest. Velocities are for the γ ray of 77.3 keV. The splitting has the sign of eQVzz, for the ground level's tabulated quadrupole moment Q of +547 mb (Stone, IAEA, INDC(NDS)-0833, 2021).", "At Au the isomer shift comes out as +2.82 mm/s.", "By Löwdin's projections in the DFT code, Au's d orbitals hold 9.64 electrons, and dxy + dx²−y² − (dxz + dyz)/2 − dz² is 0.00, with z along the axis of Vzz. These counts move charge from anions to cations, so they compare only between sites with like neighbours, and to about 0.03 electron. A positive imbalance makes Vzz more positive, but uneven p orbitals, which aren't counted, often outweigh it.", "The isomer shift is against a source in Pt, from the density at the nucleus by a straight line that is fitted to the measured shifts of 12 sites. It misses those by nearly a fifth of their range, so the shift isn't given as a value."]}, "run_times": {"this_property": ["r²SCAN single point with electric field gradients (10 atoms, 1,690 k-points): 4.8 min on 4 vCPUs (Intel Xeon).", "r²SCAN single point with electric field gradients on a coarser k-mesh as a check (10 atoms, 784 k-points): 56 s on 4 vCPUs (Intel Xeon).", "r²SCAN single point (10 atoms, 384 k-points): 45 s on 4 vCPUs (AMD EPYC).", "Together these used 26 vCPU-minutes."]}}